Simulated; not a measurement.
{"formula": "NiPt", "space_group": "Cmm2", "property": "relaxed structure and formation energy", "method": {"name": "r²SCAN", "program": "dft", "known_error": "On magnetic metals in our tests, it missed measured formation enthalpies by 0.08 eV per atom and volumes by 2% on average. Its competing phases and elements may have used any of our builds. Put on one zero, their energies agreed within 0.13 meV per atom in nine of ten, but about one magnetic run in fifty ended in another state."}, "notes": ["A learned potential took the relaxation's first steps, and DFT finished it. No distortion of lower symmetry was looked for, except any that an order of spins or orbitals brings, so the crystal may be unstable against one.", "The values with spin–orbit coupling rest on a further run, with no atom moved and the spins started along c. All the others leave it out.", "The hull is built from a list of measured and predicted phases of these elements, in the same method. Most of those were relaxed by a learned potential and then loosely by DFT, which in a few left the potential's cell as it was.", "In our tests the cohesive energies of 22 transition metals missed by 0.4 eV per atom on average, and a compound carries its elements' errors in proportion.", "The states at the Fermi level are averaged over about 0.1 eV.", "A label such as Ni1 counts that element's sites, in the structure's order.", "The formation energy is relative to ferromagnetic fcc Ni and fcc Pt.", "r²SCAN can give a metal moments that are too large, or that the real one lacks, and can choose the wrong order."], "values": {"formation_energy_eV_per_atom": -0.076, "energy_above_hull_meV_per_atom": 56, "cohesive_energy_eV_per_atom": 5.24, "band_gap_eV": 0.0, "states_at_fermi_level_per_eV_per_atom": 0.95, "unenhanced_sommerfeld_coefficient_mJ_per_K2_per_mol_of_atoms": 2.25, "density_g_per_cm3": 15.87, "volume_Å3_per_atom": 13.28, "magnetic_order": "ferromagnetic", "kind_of_order_is_decided_in_this_method": true, "net_moment_μB_per_formula_unit": 1.17, "formation_energy_with_spin_orbit_eV_per_atom": -0.068, "band_gap_with_spin_orbit_eV": 0.0, "states_at_fermi_level_with_spin_orbit_per_eV_per_atom": 1.0, "dimensions_of_bonding": 3, "is_polar": true, "nearest_neighbours_Å": {"Ni–Ni": 2.43, "Ni–Pt": 2.48}, "neighbours": {"Ni1": "6 Ni (1 at 2.43, 4 at 2.60 and 1 at 2.82 Å) and 6 Pt (2 at 2.67 and 4 at 2.68 Å) [cuboctahedron]", "Ni2": "8 Ni at 2.43 to 2.74 Å and 4 Pt at 2.64 Å [cuboctahedron]", "Ni3": "10 Pt (2 at 2.67 and 8 at 2.71 Å) and 2 Ni at 2.74 and 2.82 Å [cuboctahedron]", "Ni4": "6 Pt (1 at 2.48, 4 at 2.59 and 1 at 2.64 Å) and 6 Ni (4 at 2.65 and 2 at 2.67 Å) [cuboctahedron]", "Ni5": "4 Pt (1 at 2.51, 2 at 2.57 and 1 at 2.60 Å) and 8 Ni at 2.59 to 2.67 Å [cuboctahedron]", "Pt1": "7 Ni (1 at 2.48, 4 at 2.57 and 2 at 2.67 Å) and 5 Pt (4 at 2.71 and 1 at 2.88 Å) [cuboctahedron]", "Pt2": "3 Ni (1 at 2.64 and 2 at 2.67 Å) and 9 Pt (8 at 2.71 and 1 at 2.88 Å) [cuboctahedron]", "Pt3": "7 Ni at 2.51 to 2.71 Å and 5 Pt (2 at 2.67, 2 at 2.71 and 1 at 2.88 Å) [cuboctahedron]", "Pt4": "5 Ni (1 at 2.60, 2 at 2.68 and 2 at 2.71 Å) and 7 Pt (2 at 2.67, 4 at 2.71 and 1 at 2.88 Å) [cuboctahedron]"}, "lowest_mixture_of_other_formulas": [{"formula": "Ni4Pt3", "space_group": "Immm", "share_of_atoms": 0.636, "formation_energy_eV_per_atom": -0.113, "structure_is_from": "Alexandria"}, {"formula": "Ni3Pt5", "space_group": "P4/mmm", "share_of_atoms": 0.364, "formation_energy_eV_per_atom": -0.125, "structure_is_from": "Alexandria"}], "energy_above_that_mixture_meV_per_atom": 42}, "measured": ["Measured on Pt0.5Ni0.5 (alloy, disordered fcc, Fm-3m): Sommerfeld coefficient 12.81 mJ/(K²·mol of atoms) (polycrystal, disordered, low-temperature specific heat).", "Measured on Pt0.5Ni0.5 (alloy, disordered fcc, Fm-3m): band gap 0 eV (a metal, no gap).", "Measured on NiPt (P4/mmm): formation enthalpy -19 kJ/mol (298 K, calorimetry).", "Measured on NiPt (disordered, Fm-3m): saturation moment per atom 0.25 μB (disordered, vibrating sample magnetometer).", "Measured on Ni0.5Pt0.5 (alloy, Fm-3m): saturation moment per atom 0.22 μB (average moment per atom)."], "structure": {"cell": {"a": 5.336, "b": 7.471, "c": 7.992}, "sites": [["Ni", "2a", 0, 0, 0], ["Ni", "2a", 0, 0, 0.3042], ["Ni", "2a", 0, 0, 0.647], ["Ni", "2b", 0, 0.5, 0.3177], ["Ni", "4c", 0.25, 0.25, 0.153], ["Pt", "2b", 0, 0.5, 0.0078], ["Pt", "2b", 0, 0.5, 0.6474], ["Pt", "4c", 0.25, 0.25, 0.4675], ["Pt", "4c", 0.25, 0.25, 0.8276]], "relaxed_in": "r²SCAN", "before_relaxation": {"source": "a calculated one from the Alexandria database", "space_group": "Cmm2", "cell": {"a": 5.399, "b": 7.496, "c": 8.043}, "sites": [["Ni", "2a", 0, 0, 0], ["Ni", "2a", 0, 0, 0.3084], ["Ni", "2a", 0, 0, 0.6495], ["Ni", "2b", 0, 0.5, 0.3172], ["Ni", "4c", 0.25, 0.25, 0.1566], ["Pt", "2b", 0, 0.5, 0.0083], ["Pt", "2b", 0, 0.5, 0.6503], ["Pt", "4c", 0.25, 0.25, 0.4713], ["Pt", "4c", 0.25, 0.25, 0.8288]]}}, "notes_on_the_results": {"notes": ["The crystal lies 56 meV per atom above another structure of this formula, one from the Materials Project in space group P4/mmm. That structure has a formation energy of −0.132 eV per atom and 13.1 Å³ per atom, and is listed with 2 atoms in its primitive cell. On its own mesh of k-points, that structure's gap is zero in r²SCAN. The Materials Project or the COD lists a sample in that space group."]}, "run_times": {"relaxation_and_ground_state": ["The learned potential PET-OMat, first guess at the structure, which DFT may not use (12 atoms): 9 s on 4 vCPUs (Intel Xeon).", "r²SCAN single point, 19 runs (12 atoms): from 24 s (240 k-points, light settings) to 2.1 min (240 k-points, spin-polarised, light settings) on 4 vCPUs (AMD EPYC), summing to 21 min.", "r²SCAN single point, 27 runs (spin-polarised): from 28 s to 1.8 min (both of those: 24 atoms, 120 k-points, light settings) on 16 vCPUs, summing to 21 min.", "r²SCAN relaxation, 5 runs (spin-polarised): from 31 s (12 atoms, 256 k-points, 5 steps) to 2.2 min (24 atoms, 363 k-points, 4 steps) on 16 vCPUs, summing to 5.6 min.", "r²SCAN single point with band energies (12 atoms, 726 k-points, bands at 244 k-points, spin-polarised): 73 s on 16 vCPUs (AMD EPYC).", "r²SCAN single point with density of states (12 atoms, 144 k-points, 1,152-point k-mesh for the density of states, spin-polarised): 48 s on 16 vCPUs (AMD EPYC).", "r²SCAN+SOC single point with density of states (12 atoms, 144 k-points, 1,152-point k-mesh for the density of states): 1.8 min on 16 vCPUs (AMD EPYC).", "Together these used 9.5 vCPU-hours."]}}